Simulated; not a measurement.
{"formula": "Zn2Si2AsP3", "space_group": "C2", "property": "point defect", "of": {"defect": "Si vacancy"}, "method": {"name": "r²SCAN supercell at one k-point, searched from several starting structures in PBEsol, corrected for its size, and set against HSE06's band edges", "program": "VASP 6.6.1, with our DFT code for the band edges and the permittivity, and pydefect 0.10.1 for the correction", "known_error": "This sort of defect wasn't checked systematically, but donors' levels deeper than 0.1 eV were 0.4 eV from measured ones on average, and anion vacancies' 0.6 eV; formation energies were 0.5 eV off for Schottky and Frenkel pairs, nearly all in halides, and a like calculation of neutral oxygen vacancies was 0.8 eV off."}, "notes": ["Charges from +2 to −4 were calculated, in a supercell of 48 atoms whose images lie 10.1 Å apart. There, at one mean-value k-point, away from Γ, VASP relaxed 55 defect structures with PBEsol, and then, with r²SCAN, the best at each charge that the defect held. A relaxation stops, often at its first step in the second functional, once it is predicted to gain under 4 meV more in the first or 8 meV in the second, and that gain is counted. One that runs out of steps may have up to 50 meV left. The size correction (after Kumagai and Oba) uses a static permittivity of 11.5 to 11.6 by axis.", "The remaining notes are on the crystal's structure and ground state.", "The gap in r²SCAN is typically 20 to 30% too narrow, by our tests."], "caution": "Some of these results are doubtful; see the notes after them.", "values": {"host_band_gap_eV": 1.9, "stable_charges": [2, 1, 0, -3], "further_charges_may_be_stable": true, "transition_levels": [{"charges": "+2/+1", "above_valence_band_eV": 0.33, "below_conduction_band_eV": 1.57}, {"charges": "+1/0", "above_valence_band_eV": 0.65, "below_conduction_band_eV": 1.25}, {"charges": "0/-3", "above_valence_band_eV": 1.61, "below_conduction_band_eV": 0.28}], "formation_energy_with_fermi_level_at_valence_band_top_eV": {"+2": 1.43, "+1": 1.76, "0": 2.41, "-1": 4.18, "-2": 5.67, "-3": 7.25, "-4": 9.16}, "formation_energy_with_fermi_level_in_mid_gap_eV": 2.41, "growth_for_these_energies": {"favours_the_defect": "most", "chemical_potentials_from_elements_at_0_K_eV": {"Si": -0.45}, "in_equilibrium_with": ["solid ZnSiAs₂ from the Materials Project", "solid ZnAs₂ from the Materials Project"]}, "opposite_growth": {"chemical_potentials_from_elements_at_0_K_eV": {"Si": 0.0}, "in_equilibrium_with": ["elemental Si"], "adds_to_formation_energy_eV": 0.45}, "unpaired_electrons": {"+2": 0, "+1": 1, "0": 0, "-3": 1}, "capture_of_a_carrier": {"charge_before": 1, "captures": "electron", "zero_phonon_line_eV": 1.25, "relaxation_energy_eV": 0.47, "mean_phonon_energy_meV": 27, "huang_rhys_factor": 17.5, "classical_barrier_to_nonradiative_capture_eV": 0.32, "emission_peak_if_radiative_eV": 0.77, "emission_width_at_300_K_eV": 0.38}}, "structure": {"cell": {"a": 11.868, "b": 5.424, "c": 5.442, "beta": 116.99}, "sites": [["Zn", "4c", 0.1287, 0, 0.8703], ["Si", "4c", 0.1268, 0.5136, 0.3822], ["As", "2a", 0, 0.2696, 0], ["P", "2b", 0, 0.7427, 0.5], ["P", "4c", 0.2499, 0.7595, 0.268]], "relaxed_in": "r²SCAN", "starting_structure": "a calculated one from the Materials Project"}, "ground_state": {"method": "r²SCAN", "program": "our DFT code", "energy_above_hull_meV_per_atom": 4, "magnetic_order": "none"}, "notes_on_the_results": {"notes": ["Aligned by the mean electrostatic potential, HSE06's valence-band top lies 0.30 eV below r²SCAN's, and its conduction-band bottom 0.10 eV above r²SCAN's, whose gap is 1.50 eV with the supercell's settings. Unless it is said below, a deep level stays put while those edges move, so its depth changes by that edge's shift.", "The level (0/−3) takes more than one electron at once (negative U), and there the charge −1 lies 0.16 eV higher and −2 lies 0.03 eV higher.", "At a charge of −3, with one unpaired electron and 58% of the atoms' spin on one P and one As, its 3 nearest P (at first 2.26 Å away) move about 0.1 Å inwards, and its nearest As (at first 2.35 Å away) moves about 0.3 Å inwards. At a charge of 0, one As atom nearby moves 2.1 Å, into the empty site, and then has 3 P at 2.37 Å. At a charge of +1, with one unpaired electron and 48% of the atoms' spin on one Si, one As atom nearby moves 2.1 Å, into the empty site, and then has 3 P at 2.37 Å. At a charge of +2, one As atom nearby moves 2.0 Å, into the empty site, and then has 3 P at 2.36 Å.", "These energies put the crystal 4 meV per atom above its competing phases of other formulas, which is within the functional's error, so it is taken as level with them, which narrows the chemical potentials' range or fixes them.", "At a charge of +1 the defect can capture an electron from the conduction-band bottom, which frees 1.25 eV. The atoms then move, by 3.0 amu^½ Å in mass-weighted distance, and give 0.47 eV to phonons, so the emission peaks at 0.77 eV. Of that relaxation, 0.02 eV is the correction for the cell's size, mostly for the ions' polarisation beyond it. The motion and its forces are only those within the cell. By the forces that set off that motion, the phonons' mean energy is 27 meV, and so the Huang–Rhys factor is 17. That makes the band 0.27 eV wide at half its height in the cold, and 0.38 eV at 300 K. The two states' parabolas cross 0.32 eV up, which is the classical barrier to capture without light. Any error in HSE06's gap passes into these energies. Stiff modes rule the phonons' mean energy, so the Huang–Rhys factor is a lower bound. In our tests in GaN, this method's emission peaks were 0.15 to 0.9 eV too low.", "At a charge of −2 or above, the vacancy's holes can bond the anions around it in many ways. So further starting structures brought those anions together, or moved one towards the empty site. The most promising new structures, if any, were also relaxed in r²SCAN, and count where it finds them clearly lower. A still lower one isn't ruled out. That near the conduction-band bottom, and at so high a charge, (0/−3) may not lie in the gap at all, given the error of the correction for the cell's size.", "The closed shell at a charge of −4 didn't come out stable, but may be, since in r²SCAN the size correction and the valence-band top's move to HSE06's come to over two thirds of its level's height.", "The size correction reaches 3.5 eV, so the energy at a charge of −3 and −4 is less sure. At a charge of 0, +1 and +2 it has in effect become As on Si's site beside a vacancy of As. No barrier to that change was calculated, so a plain vacancy may persist, with other levels. Only the nearest neighbours are listed, so longer bonds may be left out."]}, "run_times": {"this_property": ["Our DFT code, r²SCAN single point (8 atoms, 60 k-points): 5 s on 4 vCPUs (AMD EPYC).", "Our DFT code, HSE06 single point with band energies (8 atoms, 5×5×5 k-mesh, bands at 3 k-points): 4.0 min on 16 vCPUs (Intel Xeon).", "Our DFT code, r²SCAN single point with band energies (8 atoms, 128 k-points, bands at 4 k-points): 10 s on 4 vCPUs (Intel Xeon 6975P-C).", "Our DFT code, r²SCAN DFPT Γ-point phonons, permittivity and Born charges with their ground state (8 atoms, 128 k-points, further k-points of its own for the field's response): 2.2 min on 16 vCPUs (Intel Xeon).", "pydefect, finite-size charge corrections, 51 runs: 2 to 3 s each on 4 vCPUs (AMD EPYC), summing to 1.9 min.", "Its runs, timed or not, include those on the perfect crystal, and any on an element, but not those behind its hull of competing phases."]}}